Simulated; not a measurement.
{"formula": "AgCuS", "space_group": "Pnma", "property": "infrared spectrum", "method": {"name": "r²SCAN, from the harmonic vibrations at Γ and the Born charges", "program": "dft", "known_error": "In our tests of r²SCAN on 200 measured infrared and Raman lines of 41 crystals, half of the frequencies were within 1.6% and nine in ten within 7%, soft ones worst, but no intensity was compared with a measurement."}, "notes": ["By symmetry, the optical modes are 6Ag + 3B1g + 6B2g + 3B3g, seen in Raman spectra alone; 5B1u + 2B2u + 5B3u, seen in infrared spectra alone; and 3Au, seen in neither.", "Only a few kinds of bond are examined in naming a mode's motion, so it may also stretch others.", "The lines are at their harmonic, transverse frequencies. Stability away from Γ wasn't calculated. Intensities are areas, averaged over directions and for a mole of the formula as it's written. A relative one has the largest as 100, and is null where symmetry forbids the line. Brackets give the direction of the field that is absorbed. Only the main shares of the kinetic energy are given.", "The remaining notes are on the crystal's structure and ground state.", "A measured crystal that otherwise matches it is reported with a distortion to a lower symmetry, which the calculated one lacks.", "r²SCAN puts Cu's and Ag's filled d levels too high, so such a compound's gap is typically 0.6 to 1.1 eV too narrow, and can close."], "structure": {"cell": {"a": 8.156, "b": 3.98, "c": 6.577}, "sites": [["Ag", "4c", 0.0127, 0.25, 0.1787], ["Cu", "4c", 0.24, 0.25, 0.8015], ["S", "4c", 0.2268, 0.25, 0.4519]], "relaxed_in": "r²SCAN", "starting_structure": "a measured one from the Crystallography Open Database"}, "values": {"infrared_active_lines": 12, "strongest_line_cm-1": 262, "its_intensity_km_per_mol": 126, "total_intensity_km_per_mol": 333, "highest_polar_longitudinal_frequency_cm-1": 337, "lines": [{"frequency_cm-1": 31, "symmetry": "B3u (∥ a)", "relative_intensity": 2, "raman_active": false, "kinetic_energy": "Ag 95%"}, {"frequency_cm-1": 31, "symmetry": "Au", "relative_intensity": null, "raman_active": false, "kinetic_energy": "Ag 77%, Cu 17%"}, {"frequency_cm-1": 40, "symmetry": "Ag", "relative_intensity": null, "raman_active": true, "kinetic_energy": "Ag 93%"}, {"frequency_cm-1": 45, "symmetry": "B1u (∥ c)", "relative_intensity": 12, "raman_active": false, "kinetic_energy": "Ag 63%, Cu 27%"}, {"frequency_cm-1": 47, "symmetry": "B1g", "relative_intensity": null, "raman_active": true, "kinetic_energy": "Ag 62%, Cu 29%"}, {"frequency_cm-1": 48, "symmetry": "B3g", "relative_intensity": null, "raman_active": true, "kinetic_energy": "Cu 54%, S 28%, Ag 19%"}, {"frequency_cm-1": 54, "symmetry": "Ag", "relative_intensity": null, "raman_active": true, "kinetic_energy": "Ag 52%, Cu 33%, S 15%"}, {"frequency_cm-1": 55, "symmetry": "B2g", "relative_intensity": null, "raman_active": true, "kinetic_energy": "Ag 98%"}, {"frequency_cm-1": 55, "symmetry": "B1g", "relative_intensity": null, "raman_active": true, "kinetic_energy": "Cu 43%, Ag 38%, S 19%"}, {"frequency_cm-1": 57, "symmetry": "B3g", "relative_intensity": null, "raman_active": true, "kinetic_energy": "Ag 81%"}, {"frequency_cm-1": 59, "symmetry": "B2u (∥ b)", "relative_intensity": 7, "raman_active": false, "kinetic_energy": "Ag 47%, Cu 33%, S 20%"}, {"frequency_cm-1": 63, "symmetry": "Au", "relative_intensity": null, "raman_active": false, "kinetic_energy": "Cu 55%, Ag 23%, S 22%"}, {"frequency_cm-1": 70, "symmetry": "Ag", "relative_intensity": null, "raman_active": true, "kinetic_energy": "Cu 76%, S 20%"}, {"frequency_cm-1": 80, "symmetry": "B1u (∥ c)", "relative_intensity": 0, "raman_active": false, "kinetic_energy": "Cu 99%"}, {"frequency_cm-1": 81, "symmetry": "B2g", "relative_intensity": null, "raman_active": true, "kinetic_energy": "Cu 94%"}, {"frequency_cm-1": 100, "symmetry": "Ag", "relative_intensity": null, "raman_active": true, "kinetic_energy": "Cu 64%, Ag 26%"}, {"frequency_cm-1": 100, "symmetry": "B3u (∥ a)", "relative_intensity": 0, "raman_active": false, "kinetic_energy": "Cu 70%, Ag 22%"}, {"frequency_cm-1": 123, "symmetry": "B2g", "relative_intensity": null, "raman_active": true, "kinetic_energy": "Ag 58%, Cu 38%"}, {"frequency_cm-1": 138, "symmetry": "B1u (∥ c)", "relative_intensity": 6, "raman_active": false, "kinetic_energy": "Ag 70%, Cu 26%"}, {"frequency_cm-1": 142, "symmetry": "B3u (∥ a)", "relative_intensity": 0, "raman_active": false, "kinetic_energy": "Cu 94%"}, {"frequency_cm-1": 147, "symmetry": "B2g", "relative_intensity": null, "raman_active": true, "kinetic_energy": "Cu 62%, Ag 34%"}, {"frequency_cm-1": 208, "symmetry": "B1u (∥ c)", "relative_intensity": 26, "raman_active": false, "kinetic_energy": "S 96%"}, {"frequency_cm-1": 252, "symmetry": "Ag", "relative_intensity": null, "raman_active": true, "kinetic_energy": "S 79%, Cu 20%", "motion": "stretches Cu–S"}, {"frequency_cm-1": 256, "symmetry": "B2g", "relative_intensity": null, "raman_active": true, "kinetic_energy": "S 96%"}, {"frequency_cm-1": 262, "symmetry": "B1u (∥ c)", "relative_intensity": 100, "raman_active": false, "kinetic_energy": "S 73%", "motion": "stretches Cu–S"}, {"frequency_cm-1": 266, "symmetry": "Ag", "relative_intensity": null, "raman_active": true, "kinetic_energy": "S 76%, Ag 24%"}, {"frequency_cm-1": 267, "symmetry": "B3u (∥ a)", "relative_intensity": 43, "raman_active": false, "kinetic_energy": "S 76%, Ag 23%"}, {"frequency_cm-1": 288, "symmetry": "B2u (∥ b)", "relative_intensity": 68, "raman_active": false, "kinetic_energy": "S 64%, Cu 36%", "motion": "stretches Cu–S"}, {"frequency_cm-1": 291, "symmetry": "B3g", "relative_intensity": null, "raman_active": true, "kinetic_energy": "S 65%, Cu 35%", "motion": "stretches Cu–S"}, {"frequency_cm-1": 319, "symmetry": "Au", "relative_intensity": null, "raman_active": false, "kinetic_energy": "S 72%, Cu 28%", "motion": "stretches Cu–S"}, {"frequency_cm-1": 325, "symmetry": "B1g", "relative_intensity": null, "raman_active": true, "kinetic_energy": "S 71%, Cu 28%", "motion": "stretches Cu–S"}, {"frequency_cm-1": 337, "symmetry": "B3u (∥ a)", "relative_intensity": 0, "raman_active": false, "kinetic_energy": "S 97%", "motion": "stretches Cu–S"}, {"frequency_cm-1": 343, "symmetry": "B2g", "relative_intensity": null, "raman_active": true, "kinetic_energy": "S 94%", "motion": "stretches Cu–S"}]}, "ground_state": {"method": "r²SCAN", "program": "dft", "energy_above_hull_meV_per_atom": 17, "magnetic_order": "none"}, "notes_on_the_results": {"notes": ["The Born charges, as means over directions and each element's atoms, are 0.96 for Ag, 0.71 for Cu and −1.66 for S. A line's dipole needn't follow from the mean Born charges, since their principal values run from 0.61 to 1.33 for Ag, from 0.02 to 1.12 for Cu and from −2.22 to −1.19 for S.", "The remaining notes are on the crystal's structure and ground state.", "The crystal's relaxation began in space group Pmc2_1 with 12 atoms in the primitive cell, and ended within 0.03 Å of the higher symmetry of space group Pnma."]}, "run_times": {"this_property": ["r²SCAN DFPT Γ-point phonons, permittivity and Born charges with their ground state (12 atoms, 200 k-points, further k-points of its own for the field's response): 2.1 min on 16 vCPUs (AMD EPYC)."]}}